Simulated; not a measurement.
{"material": "Pb(001) on SnO₂(101) (rutile structure)", "family": "metal films on oxides and halides", "design": {"metal": "Pb(001)", "substrate": "SnO2(101)"}, "interface": "Pb(001) on SnO₂(101) (rutile structure)", "metal_structure": "fcc", "model": "A clean film on a clean face, at 0 K. It is strained to a common cell with at least six of its atoms to a layer, and never to a smaller one or a multiple of that, even where the two lattices match, so it usually meets the face at many different sites. The work of adhesion is the work to part them, or twice the metal's surface energy if that is less. The contact angle follows from it by the Young–Dupré equation.", "method": "r²SCAN+rVV10 with PAW at 450 eV, in the DFT code. The learned potential PET-MAD searched for the face's reconstruction and the film's placing, and DFT relaxed the lowest that it found, with the ceramic's lower half held and the film's outer layers rigid. There is no dipole correction. Each material's crystal and surface energy, and an insulator's band edges, were calculated once beforehand, and aren't among this design's timed runs.", "check_against_measurements": {"summary": "The work of adhesion was compared with published wetting, mostly read at second hand (Harding 1970, Ogino 1973, Li 1992, Gladkikh 2015, and others). Nearly all is of liquid drops, whose works were divided by 0.78, the median ratio of the liquids' measured tensions to the calculated surface energies. On 46 pairs, changes were 0.73 J/m² off, against 0.84 for predicting none, but changes of substrate alone were no better than predicting none, and Fe, Co and Ni on silica came out about 1 J/m² too low. So the least change is supported only for a change of metal. A single contact angle, fitted to all pairs, does better, at 0.60. Pairs that reacted in the laboratory were left out, though some are allowed here, such as Ti on MgO. The angle was not scored, and the height and the barrier are unchecked. Three pairs that were found later, on Y₂O₃ and BaTiO₃, were missed by 0.4 to 0.6 J/m², and leave those figures nearly as they are. Only 16 of the listed crystals were compared, so the rest are unchecked, as are films of Sb, Bi and compounds.", "properties": {"work of adhesion": {"bar": "missed, with an error in a change of 0.73 J/m² where at most 0.45 was allowed, and 73% of signs right where 80% were needed", "least_change_taken_as_resolved": "0.8 J/m²"}}, "failed": {"a work of adhesion's change between two substrates": "an error in a change of 0.68 J/m², against a bar of 0.45 and 0.60 for predicting no change"}}, "warnings": ["A barrier below about 1 eV may be no barrier at all, since r²SCAN's Fermi level stops near its own conduction edge, which lies up to 0.8 eV below HSE06's."], "caution": "Some of these results are doubtful; see the notes after them.", "work_of_adhesion_J_per_m2": 0.93, "work_to_part_J_per_m2": 1.01, "work_to_part_before_sides_relax_J_per_m2": 1.41, "work_to_part_by_PET_MAD_J_per_m2": 0.73, "given_back_as_sides_relax_J_per_m2": {"film": 0.14, "ceramic": 0.26}, "contact_angle_degrees": 0, "metal_surface_energy_J_per_m2": 0.47, "ceramic_surface_energy_mean_of_both_faces_J_per_m2": 1.94, "first_layer_above_highest_ceramic_atom_angstrom": 2.06, "first_layer_to_nearest_ceramic_atom": {"Pb–O": {"least_angstrom": 2.37, "mean_angstrom": 2.65, "film_atoms": 7, "film_atoms_near_the_least": 5, "near_means_within_angstrom": 0.35}, "Pb–Sn": {"least_angstrom": 3.12, "mean_angstrom": 3.4, "film_atoms": 7, "film_atoms_near_the_least": 4, "near_means_within_angstrom": 0.35}}, "in_the_top_angstrom_of_a_cell_of_the_bare_face": "2 O and 2 Sn", "area_angstrom2": 81.5, "film_principal_strains": [0.0006, -0.052], "angle_as_laid_between_film_shortest_in_plane_bond_and_face_shortest_repeat_degrees": 13.6, "k_mesh": [4, 3, 1], "electron_barrier_with_HSE06_edges_eV": -0.26, "ceramic_HSE06_gap_on_its_mesh_eV": 2.92, "barrier_range_over_the_middle_atoms_eV": 0.36, "barrier_definition": "The bulk's HSE06 conduction edge, lined up on the electrostatic potential at the slab's middle atoms, less the slab's r²SCAN+rVV10 Fermi level. The range is the span of those atoms' line-ups. That span is between single sites of a thin, relaxed slab, and isn't the mean's error. In 173 test designs the innermost atoms alone moved the mean by at most about 0.25 eV.", "bulk_HSE06_and_r2SCAN_edges_seconds_on_16_CPUs": 33, "structure_relaxed_by_PET_MAD": {"cell_angstrom": [[-5.723, 4.746, 0.0], [-5.723, -9.492, 0.0], [0.0, 0.0, 30.857]], "elements": ["O", "O", "O", "O", "O", "O", "Sn", "Sn", "Sn", "Sn", "Sn", "Sn", "O", "O", "O", "O", "O", "O", "O", "O", "O", "O", "O", "O", "Sn", "Sn", "Sn", "Sn", "Sn", "Sn", "O", "O", "O", "O", "O", "O", "O", "O", "O", "O", "O", "O", "Sn", "Sn", "Sn", "Sn", "Sn", "Sn", "O", "O", "O", "O", "O", "O", "O", "O", "O", "O", "O", "O", "Sn", "Sn", "Sn", "Sn", "Sn", "Sn", "O", "O", "O", "O", "O", "O", "Pb", "Pb", "Pb", "Pb", "Pb", "Pb", "Pb", "Pb", "Pb", "Pb", "Pb", "Pb", "Pb", "Pb", "Pb", "Pb", "Pb", "Pb", "Pb", "Pb", "Pb", "Pb", "Pb", "Pb", "Pb", "Pb", "Pb", "Pb"], "positions_angstrom": [[-4.739, -6.24, 5.5], [-4.739, 3.252, 5.5], [-4.739, -1.494, 5.5], [-7.601, -0.881, 5.5], [-7.601, -5.627, 5.5], [-1.878, -0.881, 5.5], [-6.362, -2.191, 6.372], [-6.362, -6.936, 6.372], [-6.362, 2.555, 6.372], [-9.223, -4.93, 6.372], [-3.501, -0.184, 6.372], [-3.501, -4.93, 6.372], [-8.072, -3.282, 7.063], [-2.35, 1.464, 7.063], [-2.35, -3.282, 7.063], [-5.211, -8.584, 7.063], [-5.211, 0.908, 7.063], [-5.211, -3.838, 7.063], [-6.555, -1.454, 8.25], [-6.555, -6.2, 8.25], [-6.555, 3.292, 8.25], [-3.694, -5.666, 8.251], [-9.416, -5.666, 8.251], [-3.694, -0.92, 8.251], [-8.227, -2.419, 8.975], [-8.227, -7.165, 8.975], [-2.504, -2.419, 8.975], [-11.088, -4.701, 8.975], [-5.366, 0.045, 8.975], [-5.366, -4.701, 8.975], [-7.017, -3.824, 9.797], [-1.295, 0.922, 9.797], [-7.017, 0.922, 9.797], [-9.879, -3.295, 9.797], [-4.156, 1.451, 9.797], [-4.156, -3.295, 9.797], [-5.469, -5.625, 10.854], [-5.458, 3.879, 10.863], [-5.469, -0.906, 10.858], [-8.353, -1.487, 10.85], [-8.324, -6.219, 10.837], [-2.596, -1.491, 10.87], [-4.324, -7.096, 11.638], [-4.278, 2.41, 11.608], [-4.281, -2.367, 11.654], [-7.136, -4.76, 11.633], [-1.417, -0.009, 11.647], [-7.171, -0.045, 11.62], [-5.944, -3.289, 12.485], [-5.942, -8.057, 12.527], [-5.929, 1.424, 12.376], [-8.799, -3.799, 12.391], [-3.078, 0.946, 12.413], [-3.066, -3.825, 12.501], [-4.392, -6.249, 13.541], [-4.446, 3.253, 13.544], [-4.387, -1.463, 13.571], [-7.249, -0.895, 13.55], [-7.357, -5.701, 13.492], [-1.575, -0.915, 13.552], [-6.119, -2.425, 14.339], [-6.108, -7.179, 14.407], [-6.169, 2.24, 14.185], [-9.013, -4.65, 14.185], [-3.308, 0.133, 14.235], [-3.235, -4.72, 14.355], [-7.669, -3.518, 15.271], [-2.021, 1.314, 15.244], [-2.007, -3.231, 15.215], [-10.548, -3.924, 15.237], [-4.906, 0.964, 15.194], [-4.871, -3.833, 15.197], [-5.61, -1.204, 17.158], [-2.526, -2.302, 17.343], [-4.981, 1.89, 17.671], [-6.201, -5.073, 16.652], [-3.005, -6.285, 17.055], [-7.592, -8.471, 17.64], [-10.119, -4.334, 17.609], [-7.314, 0.332, 19.812], [-3.988, -0.344, 20.151], [-0.661, -0.997, 20.255], [-7.936, -3.004, 20.032], [-4.858, -3.822, 19.264], [-8.736, -6.364, 20.178], [-5.488, -7.027, 20.09], [-5.919, -1.649, 22.88], [-2.649, -2.327, 22.88], [-5.101, 1.741, 22.88], [-6.736, -5.039, 22.88], [-3.466, -5.717, 22.88], [-7.554, -8.429, 22.88], [-10.006, -4.361, 22.88], [-7.145, 0.385, 25.357], [-3.875, -0.293, 25.357], [-0.605, -0.971, 25.357], [-7.962, -3.005, 25.357], [-4.692, -3.683, 25.357], [-8.78, -6.395, 25.357], [-5.51, -7.073, 25.357]]}, "structure_relaxed_by_DFT": {"cell_angstrom": [[-5.723, 4.746, 0.0], [-5.723, -9.492, 0.0], [0.0, 0.0, 30.857]], "elements": ["O", "O", "O", "O", "O", "O", "Sn", "Sn", "Sn", "Sn", "Sn", "Sn", "O", "O", "O", "O", "O", "O", "O", "O", "O", "O", "O", "O", "Sn", "Sn", "Sn", "Sn", "Sn", "Sn", "O", "O", "O", "O", "O", "O", "O", "O", "O", "O", "O", "O", "Sn", "Sn", "Sn", "Sn", "Sn", "Sn", "O", "O", "O", "O", "O", "O", "O", "O", "O", "O", "O", "O", "Sn", "Sn", "Sn", "Sn", "Sn", "Sn", "O", "O", "O", "O", "O", "O", "Pb", "Pb", "Pb", "Pb", "Pb", "Pb", "Pb", "Pb", "Pb", "Pb", "Pb", "Pb", "Pb", "Pb", "Pb", "Pb", "Pb", "Pb", "Pb", "Pb", "Pb", "Pb", "Pb", "Pb", "Pb", "Pb", "Pb", "Pb"], "positions_angstrom": [[-4.739, -6.24, 5.5], [-4.739, 3.252, 5.5], [-4.739, -1.494, 5.5], [-7.601, -0.881, 5.5], [-7.601, -5.627, 5.5], [-1.878, -0.881, 5.5], [-6.362, -2.191, 6.372], [-6.362, -6.936, 6.372], [-6.362, 2.555, 6.372], [-9.223, -4.93, 6.372], [-3.501, -0.184, 6.372], [-3.501, -4.93, 6.372], [-8.072, -3.282, 7.063], [-2.35, 1.464, 7.063], [-2.35, -3.282, 7.063], [-5.211, -8.584, 7.063], [-5.211, 0.908, 7.063], [-5.211, -3.838, 7.063], [-6.555, -1.454, 8.25], [-6.555, -6.2, 8.25], [-6.555, 3.292, 8.25], [-3.694, -5.666, 8.251], [-9.416, -5.666, 8.251], [-3.694, -0.92, 8.251], [-8.227, -2.419, 8.975], [-8.227, -7.165, 8.975], [-2.504, -2.419, 8.975], [-11.088, -4.701, 8.975], [-5.366, 0.045, 8.975], [-5.366, -4.701, 8.975], [-7.017, -3.824, 9.797], [-1.295, 0.922, 9.797], [-7.017, 0.922, 9.797], [-9.879, -3.295, 9.797], [-4.156, 1.451, 9.797], [-4.156, -3.295, 9.797], [-5.474, -5.641, 10.83], [-5.46, 3.858, 10.846], [-5.474, -0.912, 10.835], [-8.352, -1.48, 10.83], [-8.331, -6.22, 10.824], [-2.6, -1.478, 10.845], [-4.317, -7.095, 11.636], [-4.274, 2.393, 11.625], [-4.279, -2.359, 11.646], [-7.137, -4.768, 11.632], [-1.411, -0.015, 11.652], [-7.164, -0.048, 11.627], [-5.944, -3.304, 12.458], [-5.944, -8.052, 12.498], [-5.94, 1.418, 12.392], [-8.809, -3.806, 12.385], [-3.087, 0.92, 12.427], [-3.079, -3.827, 12.459], [-4.408, -6.221, 13.51], [-4.44, 3.249, 13.528], [-4.407, -1.474, 13.53], [-7.286, -0.925, 13.519], [-7.353, -5.713, 13.462], [-1.566, -0.934, 13.531], [-6.126, -2.428, 14.307], [-6.114, -7.156, 14.381], [-6.154, 2.246, 14.21], [-9.015, -4.67, 14.178], [-3.284, 0.073, 14.261], [-3.27, -4.708, 14.306], [-7.672, -3.497, 15.187], [-2.028, 1.362, 15.197], [-2.012, -3.314, 15.16], [-10.56, -3.878, 15.176], [-4.902, 0.924, 15.159], [-4.878, -3.821, 15.192], [-5.702, -1.361, 17.214], [-2.529, -2.133, 17.152], [-4.927, 1.886, 17.452], [-6.373, -4.934, 16.719], [-3.202, -5.967, 17.252], [-7.466, -8.363, 17.541], [-10.005, -4.381, 17.465], [-7.097, 0.47, 19.62], [-3.79, -0.251, 19.95], [-0.526, -0.973, 20.012], [-7.79, -3.007, 19.749], [-4.579, -3.629, 19.403], [-8.544, -6.324, 19.964], [-5.291, -6.939, 19.809], [-5.85, -1.626, 22.536], [-2.58, -2.304, 22.536], [-5.032, 1.764, 22.536], [-6.667, -5.016, 22.536], [-3.397, -5.694, 22.536], [-7.485, -8.406, 22.536], [-9.937, -4.338, 22.536], [-7.076, 0.408, 25.013], [-3.806, -0.27, 25.013], [-0.536, -0.948, 25.013], [-7.894, -2.982, 25.013], [-4.623, -3.66, 25.013], [-8.711, -6.372, 25.013], [-5.441, -7.05, 25.013]]}, "work_of_adhesion_is_capped": "The calculated work to part is larger than the metal's own work of cohesion, so the work of adhesion is the latter. The work to part is the interface's, and a margin of under about 0.1 J/m² doesn't settle which would break first.", "notes_on_the_results": {"known_limit": "The work to part is the strained film's, while the metal's surface energy is the unstrained one. The contact angle, the cap on the work of adhesion and any interface energy therefore mix the two, and may be biased where the strain changes the film's area by over 5%, as it does in this cell. The size of that bias wasn't calculated. The size of a negative barrier is unsure. Such a value says only that this method finds no barrier, with r²SCAN+rVV10's Fermi level above even HSE06's bulk conduction edge. Electrons can then enter the ceramic and bend its bands over 1 to 3 nm, so the value depends on the depth at which it's read, which here is the middle of a thin slab. On TiO₂ and titanates, and less so on NaTaO₃ and WO₃, a negative value may come more from the line-up than from bending, as it depends on which atoms place the edge. Which atoms place the edge correctly wasn't established."}, "run_times": ["search of a film's placings with PET-MAD (100 atoms): 115 s on 16 vCPUs (AMD EPYC).", "r²SCAN+rVV10 relaxation of a slab, 5 runs (28 to 100 atoms): 44 to 586 s each on 16 vCPUs (AMD EPYC, Intel Xeon).", "r²SCAN+rVV10 levels of a slab (100 atoms): 68 s on 16 vCPUs (AMD EPYC)."]}